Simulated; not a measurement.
{"formula": "Fr2NaPuAt6", "space_group": "Fm-3m", "property": "relaxed structure and formation energy", "method": {"name": "r²SCAN+rVV10", "program": "dft", "known_error": "On compounds of Pa to Cm in our tests, with or without rVV10, it missed over 50 measured formation enthalpies by 0.07 to 0.08 eV per atom and 147 volumes by 2.2% on average."}, "notes": ["One compound that might be among its lowest competing phases, Na₂PuAt₆ (structure by analogy, space group P1, with 36 atoms in its primitive cell), went uncalculated, so the energy above the hull may be too low.", "DFT took every step of the relaxation. No distortion of lower symmetry was looked for, except any that an order of spins or orbitals brings, so the crystal may be unstable against one.", "The values with spin–orbit coupling rest on a further run, with no atom moved and the spins started along c. All the others leave it out. With Pa to Cm we haven't tested the coupling's effect on the formation energy against measurement, and it can differ much between functionals and between programs.", "The hull is built from a list of measured and predicted phases of these elements, in the same method. Most of those were relaxed by a learned potential and then loosely by DFT, which in a few left the potential's cell as it was.", "The density takes Pu's mass number as 244.", "Our list of phases has no other structure of this formula, so none was compared.", "Nearly all the compounds of At and Fr from which the hull is built are copies of like elements' compounds, so a missing competing phase is likelier than usual.", "Spin–orbit coupling, left out unless a result names it, is strong in At. In our r²SCAN tests it raised four astatides' formation energies by 0.2 eV per At atom, lowered KAtF₄'s by as much, and narrowed the astatides' gaps by up to 0.9 eV.", "A partly filled 5f shell has several states in r²SCAN, and a calculation can end in one that is up to 0.1 eV per atom above the lowest, with another gap and another ranking of the magnetic orders.", "The moments on plutonium are the spins alone, without the orbital moment, which opposes the spin and is usually as large or larger. The real moments on plutonium, and their order, may be quite different, or they may vanish. With five 5f electrons plutonium's real moment is about 1 μB at most, and with six it is zero, so a larger spin here doesn't mean a larger real moment.", "With moments on an open 5f shell, the gap in r²SCAN+rVV10 was typically one to two thirds of HSE06's in our tests, both without spin–orbit coupling, which may narrow them.", "r²SCAN+rVV10 can choose the wrong magnetic order, or give one to a crystal that really has none."], "caution": "Some of these results are doubtful; see the notes after them.", "values": {"formation_energy_eV_per_atom": -1.318, "energy_above_hull_meV_per_atom": 24, "band_gap_eV": 0.53, "gap_is_direct": false, "least_direct_gap_eV": 0.59, "density_g_per_cm3": 6.59, "volume_Å3_per_atom": 49.75, "magnetic_order": "ferromagnetic", "kind_of_order_is_decided_in_this_method": false, "net_moment_μB_per_formula_unit": 5.0, "formation_energy_with_spin_orbit_eV_per_atom": -1.207, "band_gap_with_spin_orbit_eV": 0.68, "dimensions_of_bonding": 3, "is_polar": false, "nearest_neighbours_Å": {"Na–At": 3.14, "Pu–At": 3.15, "Fr–At": 4.45}, "neighbours": {"Fr": "12 At at 4.45 Å [FrAt₁₂ cuboctahedron]", "Na": "6 At at 3.14 Å [NaAt₆ octahedron]", "Pu": "6 At at 3.15 Å [PuAt₆ octahedron]", "At": "1 Na at 3.14 Å, 1 Pu at 3.15 Å and 4 Fr at 4.45 Å"}, "lowest_mixture_of_other_formulas": [{"formula": "Fr2PuAt5", "space_group": "Pnma", "share_of_atoms": 0.8, "formation_energy_eV_per_atom": -1.363, "structure_is_by_analogy": true}, {"formula": "NaAt", "space_group": "Fm-3m", "share_of_atoms": 0.2, "formation_energy_eV_per_atom": -1.26, "structure_is_by_analogy": true}], "energy_above_that_mixture_meV_per_atom": 24}, "structure": {"cell": {"a": 12.578}, "sites": [["Fr", "8c", 0.25, 0.25, 0.25], ["Na", "4a", 0, 0, 0], ["Pu", "4b", 0.5, 0.5, 0.5], ["At", "24e", 0.2495, 0, 0]], "relaxed_in": "r²SCAN+rVV10", "before_relaxation": {"source": "a guess, made by putting other elements into another crystal's structure, with its cell estimated from like compounds, by learned potentials and a fit to DFT's volumes", "space_group": "Fm-3m", "cell": {"a": 12.491}, "sites": [["Fr", "8c", 0.25, 0.25, 0.25], ["Na", "4a", 0, 0, 0], ["Pu", "4b", 0.5, 0.5, 0.5], ["At", "24e", 0.2499, 0, 0]]}}, "notes_on_the_results": {"notes": ["The formation energy is relative to bcc Fr (a calculated form, as the solid has never been made), bcc Na, distorted δ-Pu (not its usual form, antiferromagnetic in r²SCAN+rVV10, unlike the real metal) and solid At₂ (a calculated form, as the solid has never been made).", "The relaxed crystal is itself among the listed phases, one built by analogy with a form of Cs₂NaCeI₆.", "Astatine, francium and plutonium have no stable isotopes, so this crystal is radioactive.", "The magnetic order is undecided, since an order that lay near or below parallel spins in rougher runs has no final run on this structure.", "A distortion to a lower symmetry strains the crystal by up to 1.1% and shifts atoms by up to 0.01 Å, which is averaged out in the structure that is given.", "The band gap is indirect, from Γ to L. Both edges of the gap belong to the majority spin. The least direct gap within one spin lies at Γ.", "Spin–orbit coupling changes the gap by at most a third, and on average narrows the direct gaps by under a third of the least one, so the bands are taken not to be inverted by it."]}, "run_times": {"relaxation_and_ground_state": ["r²SCAN+rVV10 single point, 2 runs (10 atoms, spin-polarised): 83 s (4×4×4 k-mesh, light settings) and 91 s (3×3×3 k-mesh) on 4 vCPUs (Intel Xeon).", "r²SCAN+rVV10 single point, 5 runs (spin-polarised): from 62 s to 2.5 min (both of those: 20 atoms, 32 k-points, light settings) on 16 vCPUs (Intel Xeon), summing to 8.2 min.", "r²SCAN+rVV10 relaxation, 5 runs (spin-polarised): from 76 s (10 atoms, 6×6×6 k-mesh, 2 steps) to 49 min (20 atoms, 49 k-points, 22 steps) on 16 vCPUs (Intel Xeon), summing to 76 min.", "r²SCAN+rVV10 single point with band energies, 3 runs (10 atoms, spin-polarised): from 38 s (3×3×3 k-mesh, bands at 16 k-points) to 2.6 min (6×6×6 k-mesh, bands at 33 k-points) on 16 vCPUs (Intel Xeon), summing to 4.8 min.", "r²SCAN+rVV10+SOC single point with band energies, 2 runs (10 atoms, 3×3×3 k-mesh): 8.8 min (bands at 16 k-points) and 21 min (with a search for the band edges over many further k-points) on 16 vCPUs (Intel Xeon).", "Together these used 32 vCPU-hours."]}}